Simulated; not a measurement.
{"material": "amorphous Ge₂₈Te₄₈Se₂₄", "nominal_atomic_percent": {"Ge": 28.0, "Se": 24.0, "Te": 48.0}, "how_its_cells_were_made": "A learned potential (a NEP) cooled 6 melts of about 100 atoms (starting temperature 1200 K) at 0.7 K/ps, under 0.3 GPa, and another, PET-MAD, annealed them. VASP, in r²SCAN+rVV10 without spin, then relaxed each glass's atoms and volume at 0 K. The melts were cooled under a load, which was chosen to bring six trial glasses near their measured densities. So fast a quench leaves more disorder than a real glass has, and the composition may really crystallise or unmix.", "cells": 6, "density": {"method": "The volume that VASP's r²SCAN+rVV10 gave after the learned potential's quench.", "known_error": "It was about 4% under the measured density in 32 chalcogenide glasses and films.", "g_per_cm3": 5.02}, "thermal_conductivity": {"method": "Calculated by the harmonic theory of Allen and Feldman, in r²SCAN+rVV10 without spin, by our plane-wave PAW DFT code. That relaxed each cell's atoms again at its volume, to 0.003 eV/Å, and found its force constants by perturbation theory, at 300 eV and Γ. They were interpolated to 4×4×4 wavevectors, with the long-ranged forces of the Born charges. Those forces are left out in cell 6, where the filled and empty levels at that k-point, which may be a defect's, lie within 0.5 eV, and the levels there are smeared by 0.05 eV. A mode's diffusivity sums its couplings to the others by the heat flux, and we gave that sum's delta function a Gaussian's standard deviation of 0.31 to 0.32 meV, which is four spacings of the lower half of the modes. The modes have Bose–Einstein statistics, and the structure is frozen at every temperature. Anharmonicity, the long free paths of sound waves, any electrons' heat and a film's interfaces are left out.", "known_error": "It usually reads low, and it failed its check on changes. For about 35 chalcogenide glasses and films at room temperature, it gave a median of about 0.75 of the measured value, and 0.6 to 1.15 for eight in ten. Most bulk selenides read about 0.7, as did Ge₂Sb₂Te₅, the best-measured film, while one laboratory's films and two Te-rich glasses mostly read high. It followed the changes among bulk Ge–Ga–Se glasses, but among like tellurides it did worse than assuming none. Other temperatures are unchecked, and many such glasses soften or crystallise below 600 K.", "numerical_tests": "In tests on about ten chalcogenide cells, another k-point moved the value at 300 K by up to 4%, and the recommended 500 eV by about 1% at most. Leaving out the Born charges' forces lowered it by 2 to 6%. VASP's force constants, with our own sum, gave 7% more in one cell. Twice the atoms moved GeSe₂'s by −1 ± 3%.", "cautions": ["Some of these results are doubtful; see the notes after them."], "at_300_k_w_per_m_k": 0.13, "its_standard_error_over_the_cells": 0.003, "by_cell_at_300_k_w_per_m_k": {"1": 0.137, "2": 0.12, "3": 0.124, "4": 0.128, "5": 0.136, "6": 0.137}, "thermal_diffusivity_at_300_k_mm2_per_s": 0.109, "by_temperature_w_per_m_k": {"100 K": 0.122, "150 K": 0.127, "200 K": 0.129, "250 K": 0.13, "300 K": 0.13, "400 K": 0.131, "500 K": 0.131, "600 K": 0.131}, "notes_on_the_results": {"cautions": ["In cell 5, some interpolated modes away from Γ are imaginary, and are left out."]}}, "minimum_thermal_conductivity": {"method": "Cahill and Pohl's formula, for comparison, with the speeds of sound from Voigt's averages of VASP's r²SCAN+rVV10 elastic constants. For those a learned potential proposed how the ions follow a strain.", "known_error": "It reads high. For about 35 chalcogenides, the value at 300 K was a median 1.3 times the measured one, and 1.1 to 2.1 for eight in ten. Such cells' Young's moduli average about 14% under the measured ones, so the speeds are probably a little low.", "longitudinal_and_transverse_speeds_km_per_s": [2.25, 1.21], "at_300_k_w_per_m_k": 0.25, "at_high_temperature_w_per_m_k": 0.25}, "thermodynamics": {"method": "Our harmonic sums over the same r²SCAN+rVV10 modes of our DFT code, at constant volume.", "known_error": "They weren't checked against measurements. They leave out anharmonicity, expansion, the glass transition and the configurational entropy.", "heat_capacity_j_per_g_k": {"100 K": 0.186, "150 K": 0.214, "200 K": 0.227, "250 K": 0.234, "300 K": 0.238, "400 K": 0.242, "500 K": 0.244, "600 K": 0.245}, "vibrational_entropy_at_300_k_j_per_k_and_mole_of_atoms": 45.0, "zero_point_energy_mev_per_atom": 22.9}, "vibrations": {"method": "Our sums over the same harmonic r²SCAN+rVV10 modes and Allen–Feldman diffusivities of our DFT code, with the cells pooled. A participation ratio is 1 where all atoms share a mode's energy equally.", "known_error": "They weren't checked against measurements. In four cells of various glasses, VASP's wavenumbers agreed within about 5 cm⁻¹ (root mean square). So small a cell describes the lowest band poorly, and overstates a localised mode's participation ratio.", "columns": ["per cent of the modes", "their mean diffusivity in mm²/s", "per cent of the conductivity at 300 K", "their mean participation ratio at Γ", "per cent of the infrared intensity at Γ, by the Born charges of cells 1, 2, 3, 4 and 5"], "by_wavenumber_per_cm": {"0 to 20": [3.0, 0.471, 13.6, 0.31, 0.5], "20 to 40": [10.6, 0.268, 27.1, 0.43, 2.9], "40 to 60": [13.7, 0.185, 24.1, 0.44, 4.6], "60 to 80": [14.1, 0.135, 18.0, 0.44, 6.0], "80 to 100": [10.6, 0.086, 8.6, 0.37, 5.8], "100 to 120": [5.5, 0.05, 2.6, 0.24, 4.6], "120 to 140": [4.7, 0.025, 1.1, 0.14, 7.4], "140 to 160": [5.9, 0.02, 1.1, 0.14, 6.7], "160 to 180": [5.5, 0.014, 0.7, 0.1, 5.1], "180 to 200": [3.7, 0.011, 0.4, 0.08, 7.3], "200 to 220": [5.1, 0.016, 0.7, 0.08, 10.9], "220 to 240": [5.5, 0.016, 0.8, 0.09, 11.8], "240 to 260": [4.6, 0.016, 0.6, 0.09, 11.6], "260 to 280": [3.9, 0.012, 0.4, 0.09, 7.3], "280 to 300": [2.8, 0.009, 0.2, 0.07, 5.9], "300 to 320": [0.7, 0.006, 0.0, 0.05, 1.7]}}, "dielectric_response": {"method": "Perturbation theory in r²SCAN+rVV10 by our DFT code, on one shifted k-point, with the ions' part from the harmonic modes at Γ. One soft mode can dominate that part in a cell, so these are medians over cells 1, 2, 3, 4 and 5.", "known_error": "These weren't checked against measurements, and defect levels in a quenched cell's gap can inflate them. In 99 chalcogenide cells the electronic constant was a median 6% above that of a method in VASP, and the static one 9%. In cells 1, 2, 3, 4 and 5, the program warned that the k-points may be too few for this response.", "electronic_dielectric_constant": 12.1, "static_dielectric_constant": 21.7, "mean_born_charges_e": {"Ge": 2.31, "Se": -1.56, "Te": -0.55}}, "run_times": ["r²SCAN+rVV10 relaxation, perturbation theory with a field and Allen–Feldman sums in our DFT code, 5 runs (100 atoms): 2,140 to 3,297 s each on 16 vCPUs (AMD EPYC).", "r²SCAN+rVV10 relaxation, perturbation theory and Allen–Feldman sums in our DFT code (100 atoms): 2,760 s on 16 vCPUs (AMD EPYC)."]}